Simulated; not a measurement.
{"formula": "Ce2USe5", "space_group": "Pnma", "property": "a calculation that gave no result", "of": {"calculation": "an absorption spectrum", "settings": {"gap": "HSE06", "wavelength": 589, "thickness": 500}}, "method": {"name": "an absorption spectrum, for the crystal as relaxed in r²SCAN+rVV10", "program": "dft"}, "notes": ["The remaining notes are on the crystal's structure and ground state.", "r²SCAN leaves the 4f electron of trivalent Ce at the Fermi level, which can make an insulator a metal. A partly filled 4f shell has several states in r²SCAN, and a calculation can end in one that is up to 0.1 eV per atom above the lowest.", "A partly filled 5f shell has several states in r²SCAN, and a calculation can end in one that is up to 0.1 eV per atom above the lowest, with another gap and another ranking of the magnetic orders.", "The ground state's moments on uranium are the spins alone, without the orbital moments that spin–orbit coupling brings. The real moments on uranium, and their order, may be quite different, or they may vanish.", "Beside the open 4f shell of trivalent Ce, Eu or Yb, the gap in r²SCAN+rVV10 usually opens at the 4f levels, and was 4 to 8 times too narrow in our tests on five oxides.", "r²SCAN+rVV10 can choose the wrong magnetic order, or give one to a crystal that really has none."], "caution": "The crystal's structure or ground state is in some doubt; see the notes after the results.", "structure": {"cell": {"a": 12.348, "b": 8.518, "c": 7.867}, "sites": [["Ce", "8d", 0.1772, -0.0008, 0.0243], ["U", "4c", 0.4893, 0.25, 0.0761], ["Se", "4c", 0.2152, 0.25, 0.3042], ["Se", "4c", 0.3139, 0.25, 0.8333], ["Se", "4c", 0.4985, 0.25, 0.4588], ["Se", "8d", 0.0934, 0.0441, 0.6654]], "relaxed_in": "r²SCAN+rVV10", "starting_structure": "a calculated one from the Materials Project"}, "ground_state": {"method": "r²SCAN+rVV10", "program": "dft", "energy_above_hull_meV_per_atom": 0, "magnetic_order": "ferromagnetic", "kind_of_order_is_decided_in_this_method": false}, "notes_on_the_results": {"notes": ["The electrons settled in another state when the spectrum was calculated.", "The remaining notes are on the crystal's structure and ground state.", "The magnetic order is undecided, since the runs disagree on how the lowest states rank.", "The magnetic order is in doubt, since the runs that ranked the orders may have filled the orbitals differently."]}, "run_times": {"this_calculation": ["r²SCAN+rVV10 single point with independent-particle optics (32 atoms, 75 k-points, 293 empty bands, k·p interpolation between the k-points, spin-polarised): 72 min on 32 vCPUs (Intel Xeon)."]}}